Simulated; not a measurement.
{"formula": "SrTaO3", "space_group": "Imma", "property": "orbital make-up of the electronic states", "method": {"name": "r²SCAN, with Löwdin's projections of the states", "program": "our DFT code", "known_error": "In our tests on 61 crystals, our DFT code and VASP agreed within 0.05 eV on a centre and 1 point on a share nine times in ten, but another choice of orbitals often changes a share by 10 to 60% of itself, and typically moves a centre by 0.1 eV, or by 0.3 for an early metal's d and 0.7 for a metal's p."}, "notes": ["Our DFT code projects the states on free atoms' orbitals, made orthogonal by Löwdin's method, and our own script averages over energy, so counts and shares are approximate.", "A shell's centre is the mean energy of the middle 80% of its filled states, over all its element's atoms, and its marks are the means around their 10% and 90% points. Its count includes its share of the bonds, so a formally empty shell has one too.", "What a shell has below the lowest energy that is counted, as in the 2s bands of N, O and F, is left out, so its count can be short.", "Energies are from the Fermi level, and states are counted down to −12 eV. A shell may have gaps between its marks, so its centre is a mean and needn't be a level. Weight in a distant band can pull a mark far out, and the centre too.", "Densities of states are of both spins, and are converged to about 5%, except beside narrow peaks and in dips. Those at the Fermi level are averaged over about 0.1 eV, so beside a steep edge they take in its tail.", "The rest of the states lies in shells that aren't named, such as most elements' outer s, or in no orbital, as between the atoms. Most metals' empty p shells aren't projected on, so their neighbours' counts and shares take in part of that weight.", "The empty d shell of Sr is projected on for the shares, and not for the counts.", "The d shell of Sr is wide enough to take in part of the neighbours' states, so its weight at the Fermi level can be too high.", "These states are calculated without spin–orbit coupling, which would split Ta 5d."], "structure": {"cell": {"a": 5.693, "b": 8.045, "c": 5.708}, "sites": [["Sr", "4e", 0, 0.25, 0.4993], ["Ta", "4a", 0, 0, 0], ["O", "4e", 0, 0.25, 0.9712], ["O", "8g", 0.25, 0.0147, 0.25]], "relaxed_in": "r²SCAN", "starting_structure": "a calculated one from the Open Quantum Materials Database"}, "values": {"filled_shells": {"Ta 5d": {"electrons_per_atom": 2.9, "centre_eV": -6.01, "lower_mark_eV": -9.1, "upper_mark_eV": -0.3}, "O 2p": {"electrons_per_atom": 5.1, "centre_eV": -6.9, "lower_mark_eV": -8.9, "upper_mark_eV": -5.3}}, "states_at_the_fermi_level_per_eV_per_atom": 0.22, "mean_states_per_eV_per_atom_in_ranges_from_the_fermi_level": {"−1.5 to 0 eV": 0.13, "−0.3 to 0 eV": 0.22, "0 to 0.3 eV": 0.26, "0 to 1.5 eV": 0.39}, "shares_at_the_fermi_level_percent": {"Ta 5d": 80, "O 2p": 12, "Sr 4d": 6, "the rest": 2}, "states_at_the_fermi_level_per_eV_per_atom_of_its_element": {"Sr 4d": 0.062, "Ta 5d": 0.89, "O 2p": 0.046}}, "ground_state": {"method": "r²SCAN", "program": "our DFT code", "energy_above_hull_meV_per_atom": 73, "magnetic_order": "none"}, "notes_on_the_results": {"notes": ["Within 1.5 eV of the Fermi level the density of states, per eV and atom and averaged over about 0.1 eV, is highest (0.71) at the upper end of that range. Unaveraged, it is under 0.002, as in a gap or a very light band, from about −4.83 to −1.28 eV."]}, "run_times": {"this_property": ["Our DFT code, r²SCAN single point with density of states, 2 runs (10 atoms, 8×8×8 k-mesh, 14×14×14 k-mesh for the density of states): 19 to 21 s each on 16 vCPUs (AMD EPYC).", "Of these, the runs added for the analysis of the shells (methods run: r²SCAN) used 5.6 vCPU-minutes.", "Of these, the runs added for the analysis of the Fermi level (methods run: r²SCAN) used 5.1 vCPU-minutes.", "A calculation may also rest on runs that weren't added for it."]}}